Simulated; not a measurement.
{"formula": "Rh5Zn", "space_group": "C2/m", "property": "plasma frequency and Fermi velocity", "method": {"name": "r²SCAN", "program": "The DFT code and BoltzTraP2 26.3.1", "known_error": "In our tests on 28 metals, its plasma frequencies missed the measured ones by 13% in the median and were mostly too high, most of all in the magnets Fe and FeSn, at 1.7 and 2.6 times the measured."}, "notes": ["BoltzTraP2 interpolated the bands from 16422 irreducible k-points. The sums over the Fermi surface are at 300 K, without spin–orbit coupling. The plasma frequency is Drude's, unscreened. All electrons are taken to have one mean free path λ, which isn't calculated. Correlations that make electrons heavier are left out."], "values": {"plasma_frequency_eV": 4.59, "rms_fermi_velocity_1e5_m_per_s": 2.94, "resistivity_times_mean_free_path_1e-16_ohm_m2": 7.98, "lowest_plasma_frequency_eV": 4.06, "highest_plasma_frequency_eV": 5.23, "resistivity_times_mean_free_path_along_best_axis_1e-16_ohm_m2": 6.57, "resistivity_times_mean_free_path_along_worst_axis_1e-16_ohm_m2": 9.79}, "structure": {"cell": {"a": 4.66, "b": 8.038, "c": 4.652, "beta": 109.76}, "sites": [["Rh", "2a", 0, 0, 0], ["Rh", "4g", 0, 0.3348, 0], ["Rh", "4h", 0, 0.1679, 0.5], ["Zn", "2d", 0, 0.5, 0.5]], "relaxed_in": "r²SCAN", "starting_structure": "a calculated one from the Alexandria database"}, "ground_state": {"method": "r²SCAN", "program": "dft", "energy_above_hull_meV_per_atom": 47, "magnetic_order": "none"}, "notes_on_the_results": {"notes": ["The plasma frequency is 5.23 eV at 7° from [101], 4.40 at 7° from [10−1] and 4.06 along b, with a root mean square of 4.59. On their own k-mesh, these sums have 1.27 states per eV and atom at the Fermi level.", "The resistivity times λ is 6.57 × 10⁻¹⁶ Ω m² at 4° from [101], 8.24 at 4° from [10−1] and 9.79 along b, with a harmonic mean of 7.98."]}, "run_times": {"this_property": ["r²SCAN single point with band energies (6 atoms, 576 k-points, bands at 256 k-points): 20 s on 4 vCPUs (AMD EPYC).", "r²SCAN single point with band energies, 22 runs (6 atoms, 576 k-points): from 9 s (bands at 320 k-points) to 20 s (bands at 1,493 k-points) on 16 vCPUs (AMD EPYC), summing to 5.6 min.", "BoltzTraP2, band interpolation and Boltzmann transport, 3 runs (6 atoms, 9 bands): from 5 s (256 irreducible k-points) to 21 s (1,880 irreducible k-points) on 4 vCPUs (AMD EPYC), summing to 33 s.", "BoltzTraP2, band interpolation and Boltzmann transport, 2 runs (6 atoms, 9 bands): 2.0 min (5,700 irreducible k-points) and 18 min (16,422 irreducible k-points) on 32 vCPUs.", "Together these used 12 vCPU-hours."]}}